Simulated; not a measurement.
{"formula": "Gd4IrIn", "space_group": "F-43m", "property": "electric field gradients and quadrupole couplings", "method": {"name": "r²SCAN", "program": "dft", "known_error": "These runs use the DFT code's usual PAW data, as the ground state did."}, "notes": ["The gradients are for atoms at rest. Vzz is the tensor's principal value of largest size. A coupling is the size of eQVzz/h, for the isotope's tabulated quadrupole moment Q (Stone, IAEA, INDC(NDS)-0833, 2021). A site's number counts its element's sites in the structure's order.", "Spin–orbit coupling is left out, which can move the gradients at and beside Gd, Ir and In. In our tests it moved some heavy elements' by next to nothing, and Bi's in Bi₂Se₃ by over half.", "The gradient at Gd1, Gd2 and Gd3 is less sure than the known error says: in our tests on three metals, Gd's was 0.4 to 1.6 times the measured one.", "The remaining notes are on the crystal's structure and ground state.", "r²SCAN can choose the wrong magnetic order in a metal."], "caution": "The crystal's structure or ground state is in some doubt; see the notes after the results.", "values": {"sites": {"Gd1": {"Vzz_1e21_V_per_m2": -2.05, "asymmetry": 0.5, "isotope": "155Gd", "quadrupole_coupling_size_MHz": 62.9, "highest_NQR_line_MHz": 32.7}, "Gd2": {"Vzz_1e21_V_per_m2": 4.35, "asymmetry": 0.51, "isotope": "155Gd", "quadrupole_coupling_size_MHz": 134, "highest_NQR_line_MHz": 69.6}, "Gd3": {"Vzz_1e21_V_per_m2": -12.7, "asymmetry": 0.26, "isotope": "155Gd", "quadrupole_coupling_size_MHz": 389, "highest_NQR_line_MHz": 197}, "Ir": {"Vzz_1e21_V_per_m2": 27.7, "asymmetry": 0.27, "Vzz_axis": "along ⟨111⟩", "isotope": "191Ir", "quadrupole_coupling_size_MHz": 547, "highest_NQR_line_MHz": 277}, "In": {"Vzz_1e21_V_per_m2": 9.59, "asymmetry": 0.0, "isotope": "115In", "quadrupole_coupling_size_MHz": 179, "highest_NQR_line_MHz": 29.8}}}, "structure": {"cell": {"a": 13.773}, "sites": [["Gd", "16e", 0.0984, 0.0984, 0.0984], ["Gd", "24f", 0.3099, 0, 0], ["Gd", "24g", 0.5581, 0.25, 0.25], ["Ir", "16e", 0.891, 0.891, 0.891], ["In", "16e", 0.332, 0.332, 0.332]], "relaxed_in": "r²SCAN", "starting_structure": "a calculated one from the Materials Project"}, "ground_state": {"method": "r²SCAN", "program": "dft", "energy_above_hull_meV_per_atom": 0, "magnetic_order": "ferrimagnetic", "kind_of_order_is_decided_in_this_method": false}, "notes_on_the_results": {"notes": ["By Löwdin's projections in the DFT code, Ir's d orbitals hold 8.10 electrons, and dxy + dx²−y² − (dxz + dyz)/2 − dz² is −0.04, with z along the axis of Vzz. These counts move charge from anions to cations, so they compare only between sites with like neighbours, and to about 0.03 electron. A positive imbalance makes Vzz more positive, but uneven p orbitals, which aren't counted, often outweigh it.", "The gradient at Ir is less sure than the known error says.", "At Gd1, Gd2, Gd3 and In, a coarser mesh of k-points may change the gradient by up to a quarter, or by 0.04 × 10²¹ V/m² where it is small.", "The gradients are those of the magnetic state, whose order, uneven filling of the orbitals or slight distortion can give a site a gradient or an asymmetry that the structure's symmetry forbids. Where it makes a site's atoms differ, the largest is given. Vzz runs from +24.0 to +27.7 at Ir, from −2.05 to −1.83 at Gd1, from −2.71 to +4.35 at Gd2, from −12.7 to −11.1 at Gd3 and from +8.75 to +9.59 at In. An NQR line leaves out the hyperfine field of that order, which would split it.", "The remaining notes are on the crystal's structure and ground state.", "The magnetic order is undecided, since the lowest states are too close to rank with confidence.", "In its magnetic order, a distortion shifts atoms by up to 0.03 Å, which is averaged out in the structure that is given."]}, "run_times": {"this_property": ["r²SCAN single point with electric field gradients (24 atoms, 7×7×7 k-mesh, spin-polarised): 6.0 min on 16 vCPUs (Intel Xeon).", "r²SCAN single point with electric field gradients on a coarser k-mesh as a check (24 atoms, 5×5×5 k-mesh, spin-polarised): 6.3 min on 16 vCPUs (Intel Xeon).", "r²SCAN single point (24 atoms, 5×5×5 k-mesh, spin-polarised): 4.2 min on 16 vCPUs (AMD EPYC).", "Together these used 4.4 vCPU-hours."]}}